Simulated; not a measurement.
{"material": "amorphous Nb₅₈Ti₄₂ oxide", "family": "optical oxide films and glasses", "design": {"base": "Nb", "second": "Ti", "second_percent": 42, "third": null, "third_percent": 0, "fourth": null, "fourth_percent": 0}, "nominal_atomic_percent": {"Nb": 17.63, "O": 69.6, "Ti": 12.77}, "method": "One cell of this glass, which learned potentials quenched from the melt and DFT then relaxed. One cell's values scatter about the glass's. Springs kept the hot anions from pairing. So fast a quench leaves more disorder than a real glass has, and the composition may really crystallise or unmix. VASP then calculated the cells in r²SCAN+rVV10 at one k-point, without spin. A cell counts as relaxed if no force is over 0.15 eV/Å. A learned potential proposes how the ions follow a strain or a field, and directions in which it slides are pinned. That can leave one cell's modulus a fifth too high. The moduli are Voigt's averages, an upper bound. Neighbours are counted within 1.32 times the cation's usual distance to its three nearest anions, and their means are over the cations. The mean bond length averages each kind of bond's median. The formation energy is from the elements' crystals and molecules, whose runs had their own cutoff and k-meshes, with no correction. The electrons' responses are plain r²SCAN's. The spectrum is of independent electrons on a finer mesh, with the empty bands raised by HSE06's shift. Tauc's line is fitted where α is 30,000 to 200,000 per cm, and no gap is given where it ends well below the cells' lowest transitions. The index is at 633 nm, from ε∞ in a finite field, with that spectrum's dispersion.", "check_against_measurements": {"summary": "Against measurements on dense films and bulk glasses of oxides and oxynitrides, this method's mean error, and its root-mean-square error in a change, were: density 1% low and 5% (45 cases); Young's modulus 18% low and 21% (29 cases); index 1% high and 3% (34 cases); dielectric constant κ 3% low and 37% (76 cases); Tauc gap 13% low and 23% (31 cases, and 1 with no value). Over amorphous materials of all sorts, they were 1% high and 2% for 50 bond lengths, and 1% high and 13% for 53 coordination numbers. No formation energy or thermal conductivity was compared.", "properties": {"density": {"bar": "met", "least_change_taken_as_resolved": "12%"}, "Young's modulus": {"bar": "missed, with an error in a change of 21% (23% among films), against a bar of 11% and 64% for predicting no change", "least_change_taken_as_resolved": "26%"}, "refractive index": {"bar": "missed, with an error in a change of 4.1% among films, against a bar of 3.5% and 19% for predicting no change", "least_change_taken_as_resolved": "7%"}, "dielectric constant κ": {"bar": "missed, with an error in a change of 37% (45% among films), against a bar of 15% and 90% for predicting no change", "least_change_taken_as_resolved": "57%"}, "Tauc gap": {"bar": "missed, with an error in a change of 23%, against a bar of 9% and 39% for predicting no change", "least_change_taken_as_resolved": "26%"}, "mean bond length": {"bar": "missed, with an error in a change of 2.7% among films, against a bar of 2% and 22% for predicting no change", "least_change_taken_as_resolved": "4%"}, "mean coordination number": {"bar": "missed, with an error in a change of 13% (15% among films), against a bar of 10% and 69% for predicting no change", "least_change_taken_as_resolved": "17%"}}}, "atoms_in_the_cell": {"Nb": 18, "O": 71, "Ti": 13}, "density_g_per_cm3": 4.303, "youngs_modulus_gpa": 96.004, "mean_coordination": 5.645, "mean_bond_length_angstrom": 1.953, "formation_energy_ev_per_atom": -3.012, "static_dielectric_constant": 26.902, "refractive_index": 2.32, "tauc_gap_ev": 4.008, "bulk_modulus_gpa": 83.884, "shear_modulus_gpa": 36.664, "electronic_dielectric_constant": 5.069, "hse06_gap_between_levels_at_gamma_ev": 4.158, "failures": [], "structure_from_the_learned_potential": {"cubic_cell_side_angstrom": 10.977, "positions_angstrom": {"Nb": [[9.755, 7.086, 10.674], [0.213, 2.617, 8.226], [6.511, 0.027, 10.532], [8.019, 8.942, 2.345], [7.497, 4.293, 5.657], [4.145, 9.474, 2.014], [9.947, 10.608, 4.753], [0.287, 4.293, 5.219], [2.741, 6.18, 5.861], [8.594, 2.015, 3.023], [2.265, 10.922, 4.657], [10.918, 7.279, 7.329], [1.955, 7.749, 0.653], [4.785, 2.826, 9.128], [6.053, 0.355, 3.871], [4.097, 2.471, 1.795], [4.31, 3.104, 5.383], [3.939, 6.473, 9.285]], "O": [[6.742, 3.565, 9.636], [0.65, 2.797, 6.387], [5.895, 9.516, 2.658], [8.236, 0.531, 7.818], [4.688, 10.593, 0.24], [9.549, 1.47, 4.68], [9.416, 9.839, 9.426], [6.403, 4.716, 1.031], [0.771, 0.375, 0.009], [0.685, 10.435, 5.616], [6.744, 9.735, 9.237], [7.498, 10.182, 0.886], [5.957, 1.259, 8.892], [7.744, 8.113, 4.069], [2.716, 4.285, 5.309], [5.366, 2.283, 0.359], [0.467, 3.189, 1.015], [1.18, 7.693, 2.321], [9.893, 1.048, 1.979], [5.534, 10.174, 5.165], [6.879, 1.81, 2.288], [2.326, 10.438, 9.108], [0.789, 5.555, 6.8], [5.534, 6.786, 10.096], [3.863, 7.745, 1.531], [3.109, 1.479, 5.189], [3.087, 9.549, 3.612], [8.871, 5.592, 0.552], [0.396, 8.468, 10.719], [7.964, 3.581, 4.002], [0.585, 8.982, 8.108], [2.663, 6.041, 10.855], [0.204, 0.832, 8.485], [1.805, 7.752, 6.573], [4.351, 3.313, 3.378], [9.36, 8.236, 1.265], [6.756, 8.638, 6.795], [7.859, 1.468, 10.508], [10.157, 7.43, 5.46], [4.339, 8.188, 7.911], [9.113, 8.013, 7.569], [1.175, 6.075, 4.411], [3.503, 5.786, 7.505], [4.349, 2.903, 7.305], [6.948, 7.475, 1.604], [5.586, 4.49, 5.435], [10.825, 3.736, 3.45], [10.03, 9.218, 3.456], [9.584, 4.499, 5.786], [2.485, 9.644, 0.806], [4.164, 4.525, 9.604], [3.369, 1.77, 9.755], [7.593, 6.121, 6.072], [3.329, 9.893, 6.4], [1.16, 0.625, 3.31], [4.171, 7.294, 5.291], [8.861, 9.881, 5.999], [2.677, 7.932, 9.553], [7.978, 10.882, 3.53], [8.102, 7.32, 9.992], [4.478, 0.675, 2.803], [10.639, 6.497, 9.034], [2.601, 1.358, 1.324], [1.31, 3.64, 9.385], [8.787, 3.335, 1.515], [0.357, 5.692, 0.653], [7.404, 3.113, 7.046], [3.028, 3.844, 1.112], [9.859, 6.061, 2.968], [9.482, 3.028, 8.675], [5.846, 1.84, 4.97]], "Ti": [[4.93, 8.728, 6.233], [7.773, 2.09, 8.601], [2.59, 9.056, 7.898], [7.089, 3.154, 0.474], [8.166, 7.803, 5.803], [0.631, 1.364, 1.561], [0.143, 10.156, 9.538], [10.885, 7.29, 3.658], [2.795, 0.255, 10.669], [6.961, 6.326, 0.293], [1.657, 4.393, 0.045], [8.133, 9.688, 7.991], [10.164, 4.605, 1.79]]}}, "structure_relaxed_by_dft": {"cubic_cell_side_angstrom": 10.98, "positions_angstrom": {"Nb": [[9.774, 7.061, 10.68], [0.218, 2.595, 8.235], [6.502, 0.057, 10.531], [8.013, 8.959, 2.321], [7.48, 4.298, 5.65], [4.152, 9.471, 2.007], [9.956, 10.621, 4.746], [0.262, 4.311, 5.243], [2.733, 6.199, 5.833], [8.606, 2.011, 3.039], [2.298, 10.912, 4.672], [10.909, 7.287, 7.318], [1.969, 7.767, 0.639], [4.806, 2.832, 9.162], [6.052, 0.373, 3.879], [4.129, 2.455, 1.809], [4.275, 3.106, 5.418], [3.937, 6.475, 9.264]], "O": [[6.746, 3.561, 9.635], [0.64, 2.807, 6.398], [5.903, 9.528, 2.636], [8.22, 0.521, 7.833], [4.682, 10.607, 0.251], [9.562, 1.491, 4.697], [9.415, 9.834, 9.442], [6.41, 4.696, 1.025], [0.778, 0.384, 0.013], [0.7, 10.417, 5.59], [6.736, 9.723, 9.27], [7.509, 10.232, 0.895], [5.968, 1.246, 8.892], [7.744, 8.168, 4.065], [2.703, 4.283, 5.331], [5.389, 2.259, 0.337], [0.493, 3.184, 1.053], [1.17, 7.67, 2.292], [9.931, 1.044, 2.037], [5.523, 10.159, 5.134], [6.861, 1.837, 2.292], [2.335, 10.432, 9.111], [0.779, 5.563, 6.794], [5.53, 6.77, 10.087], [3.874, 7.74, 1.498], [3.139, 1.457, 5.259], [3.084, 9.532, 3.608], [8.864, 5.582, 0.57], [0.398, 8.473, 10.711], [7.953, 3.591, 3.998], [0.571, 8.987, 8.104], [2.622, 6.044, 10.798], [0.212, 0.811, 8.477], [1.791, 7.761, 6.561], [4.303, 3.287, 3.399], [9.351, 8.251, 1.232], [6.77, 8.682, 6.794], [7.872, 1.483, 10.518], [10.134, 7.411, 5.457], [4.346, 8.172, 7.908], [9.089, 8.006, 7.575], [1.183, 6.094, 4.413], [3.458, 5.788, 7.502], [4.388, 2.918, 7.32], [6.949, 7.478, 1.578], [5.568, 4.486, 5.434], [10.799, 3.764, 3.462], [10.042, 9.228, 3.438], [9.554, 4.486, 5.812], [2.478, 9.655, 0.828], [4.16, 4.527, 9.593], [3.376, 1.763, 9.757], [7.564, 6.136, 6.03], [3.327, 9.876, 6.402], [1.224, 0.665, 3.32], [4.186, 7.302, 5.3], [8.912, 9.889, 6.011], [2.693, 7.961, 9.564], [7.993, 10.928, 3.539], [8.117, 7.283, 9.981], [4.452, 0.663, 2.816], [10.651, 6.509, 9.028], [2.623, 1.366, 1.304], [1.316, 3.606, 9.403], [8.81, 3.311, 1.52], [0.342, 5.663, 0.645], [7.397, 3.13, 7.06], [3.08, 3.832, 1.078], [9.871, 6.092, 2.948], [9.493, 3.022, 8.717], [5.854, 1.839, 4.977]], "Ti": [[4.924, 8.742, 6.239], [7.792, 2.113, 8.596], [2.575, 9.046, 7.916], [7.108, 3.131, 0.502], [8.162, 7.813, 5.797], [0.664, 1.363, 1.579], [0.134, 10.142, 9.562], [10.882, 7.322, 3.65], [2.803, 0.266, 10.664], [6.968, 6.312, 0.28], [1.681, 4.378, 0.045], [8.113, 9.686, 8.01], [10.172, 4.604, 1.794]]}}, "run_times": ["melt and quench on the learned potential PET-MAD-S 1.6 (with VASP's single points, to correct its pressure), 6 runs (102 atoms): 5,474 to 12,684 s each on 4 vCPUs (AMD EPYC).", "r²SCAN+rVV10 relaxation in VASP, 6 runs (102 atoms): 423 to 2,727 s each on 16 vCPUs (AMD EPYC, Intel Xeon).", "r²SCAN response to a field in VASP, 4 runs (102 atoms): 2,527 to 4,565 s each on 16 vCPUs (AMD EPYC).", "r²SCAN+rVV10 force constants in VASP, 4 runs (102 atoms): 610 to 1,502 s each on 16 vCPUs (AMD EPYC, Intel Xeon).", "r²SCAN+rVV10 elastic constants in VASP, 6 runs (102 atoms): 1,098 to 2,103 s each on 16 vCPUs (AMD EPYC, Intel Xeon).", "HSE06 levels in VASP, 4 runs (102 atoms): 354 to 426 s each on 16 vCPUs (AMD EPYC).", "r²SCAN optical spectrum in VASP, 4 runs (102 atoms): 612 to 1,325 s each on 16 vCPUs (AMD EPYC, Intel Xeon)."]}